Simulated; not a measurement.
{"formula": "Li3PrSb2", "space_group": "P-3m1", "property": "Seebeck coefficient against doping and temperature", "of": {"carriers": "holes"}, "method": {"name": "Boltzmann equation at a constant relaxation time, on r²SCAN's bands with spin–orbit coupling", "program": "VASP 6.6.1 and BoltzTraP2 26.3.1", "known_error": "In our tests on six undoped semimetals at 300 K, it had the wrong sign in four, and missed the measured coefficients by 9 to 177 μV/K. In later tests with our DFT code on ScAs and WSi₂, whose bands overlap by over 1 eV, it had the right signs, and missed their small coefficients by up to 7 μV/K. Our only test on a doped crystal whose bands overlap by over 0.1 eV in r²SCAN was Cu₃SbSe₄, which is really a semiconductor, and there it missed measured coefficients by up to 340 μV/K."}, "notes": ["The bands are VASP's, with its own PAW files, since our DFT code can't give spin–orbit coupling with the PAW files that we made to hold 4f in the core. So their gap without the coupling can differ from the ground state's.", "BoltzTraP2 interpolated the bands from 466 k-points that symmetry leaves distinct, and misses further points near the edges by about 1 meV.", "Each mass is that of one parabolic band with as many holes and the same conductivity or Seebeck coefficient. Those are of the holes alone, and count the undoped crystal's own among them.", "The values without an axis are for grains of all orientations side by side.", "While one sign of carrier conducts, the coefficient depends on how the relaxation time changes with energy, and not on its length. The second set of values has scattering in proportion to the density of states, which in doped crystals missed measurements by more, nearly always falling short, and sometimes had the wrong sign. Among undoped semimetals it had the measured sign in CoSi, NbP, NbAs, TaAs and ScAs, but on r²SCAN's bands not in Fe₂VAl.", "Doping only moves the Fermi level in the static crystal's bands, which is crude at 10²¹ per cm³. Phonon drag and polarons are left out, and whether the crystal can be so doped or so heated isn't calculated.", "The remaining notes are on the crystal's structure and ground state.", "Pr is calculated as trivalent, with its 4f electrons held in the core, so their moment and levels are left out. Its PAW file is pslibrary's, regenerated with an added f projector that was set by agreement with VASP.", "The ground state's values with spin–orbit coupling are our DFT code's without it, plus the changes that VASP finds in r²SCAN, since our DFT code can't add it with our PAW files that hold 4f electrons in the core."], "caution": "Some of these results are doubtful; see the notes after them.", "values": {"net_doping_per_cm3": [1e+18, 1e+19, 1e+20, 1e+21], "seebeck_coefficient_microvolt_per_K": {"300 K": [-38, -29, 50, 22], "600 K": [-35, -26, 57, 45], "900 K": [-30, -23, 41, 68]}, "seebeck_coefficient_with_scattering_by_density_of_states_microvolt_per_K": {"300 K": [33, 38, 18, 1], "600 K": [34, 35, 36, 5], "900 K": [35, 36, 40, 9]}, "seebeck_coefficient_by_axis_microvolt_per_K": {"a": {"300 K": [-86, -77, 65, 25], "600 K": [-86, -76, 51, 50], "900 K": [-79, -71, 17, 75]}, "c": {"300 K": [16, 22, 39, 17], "600 K": [35, 39, 63, 36], "900 K": [51, 54, 74, 56]}}, "conductivity_over_relaxation_time_1e18_per_ohm_m_s": {"300 K": [6.6, 6.4, 9.3, 62], "600 K": [9.6, 9.5, 11, 62], "900 K": [14, 14, 15, 61]}, "conductivity_over_relaxation_time_by_axis_1e18_per_ohm_m_s": {"a": {"300 K": [5.3, 4.9, 6.0, 59], "600 K": [8.3, 8.1, 8.2, 59], "900 K": [13, 13, 12, 58]}, "c": {"300 K": [9.3, 9.5, 16, 68], "600 K": [12, 12, 17, 67], "900 K": [16, 16, 19, 66]}}, "undoped_seebeck_coefficient_microvolt_per_K": {"300 K": -39, "600 K": -36, "900 K": -31}, "undoped_seebeck_coefficient_with_scattering_by_density_of_states_microvolt_per_K": {"300 K": 32, "600 K": 33, "900 K": 34}, "undoped_seebeck_coefficient_by_axis_microvolt_per_K": {"a": {"300 K": -87, "600 K": -87, "900 K": -79}, "c": {"300 K": 16, "600 K": 34, "900 K": 50}}, "undoped_conductivity_over_relaxation_time_1e18_per_ohm_m_s": {"300 K": 6.7, "600 K": 9.6, "900 K": 14}, "undoped_conductivity_over_relaxation_time_by_axis_1e18_per_ohm_m_s": {"a": {"300 K": 5.4, "600 K": 8.4, "900 K": 13}, "c": {"300 K": 9.2, "600 K": 12, "900 K": 16}}, "undoped_carriers_of_each_sign_per_cm3": {"300 K": 3.2e+19, "600 K": 5.3e+19, "900 K": 8.5e+19}, "fermi_level_below_the_valence_band_top_eV": {"300 K": [0.13, 0.13, 0.23, 0.65], "600 K": [0.15, 0.15, 0.23, 0.64], "900 K": [0.16, 0.17, 0.23, 0.62]}, "conductivity_mass_in_electron_masses": {"300 K": [0.26, 0.26, 0.31, 0.45], "600 K": [0.29, 0.3, 0.32, 0.46], "900 K": [0.33, 0.33, 0.34, 0.46]}, "seebeck_mass_in_electron_masses": {"300 K": [0.3, 0.3, 0.41, 0.73], "600 K": [0.37, 0.37, 0.43, 0.75], "900 K": [0.44, 0.45, 0.48, 0.78]}, "highest_power_factor_over_relaxation_time_1e10_W_per_m_K2_s": {"300 K": 3.1, "600 K": 12, "900 K": 28}, "doping_at_that_power_factor_per_cm3": {"300 K": 2e+20, "600 K": 1e+21, "900 K": 1e+21}, "seebeck_coefficient_at_that_power_factor_microvolt_per_K": {"300 K": 42, "600 K": 45, "900 K": 68}, "overlap_of_these_bands_eV": 0.16}, "structure": {"cell": {"a": 4.608, "c": 7.397}, "sites": [["Li", "1a", 0, 0, 0], ["Li", "2d", "1/3", "2/3", 0.1442], ["Pr", "1b", 0, 0, 0.5], ["Sb", "2d", "1/3", "2/3", 0.7574]], "relaxed_in": "r²SCAN", "starting_structure": "a calculated one from the Materials Project"}, "ground_state": {"method": "r²SCAN", "program": "our DFT code", "energy_above_hull_meV_per_atom": 0, "magnetic_order_without_4f_moments": "none"}, "notes_on_the_results": {"notes": ["The undoped crystal's own electrons and holes change the coefficient by 10 μV/K or more up to 10¹⁹ per cm³ at 300 K, up to 10²⁰ at 600 K and up to 10²⁰ at 900 K, and the second set's often at heavier doping and lower temperature too. Those values, of which some even have their sign reversed, hang on the overlap, and on giving electrons and holes the same relaxation time. r²SCAN can close a real gap. In our DFT code and without spin–orbit coupling, HSE06 gives these bands a gap of 0.07 eV.", "The bands have an overlap of 0.16 eV, against a gap or overlap of under 0.05 eV without spin–orbit coupling. A narrow gap or an overlap can change much with the method, and these results with it. The 4f electrons of Pr are held in the core. That leaves out their moments, which would scatter the carriers, and their levels, which may lie in the gap and trap them.", "Within 0.3 eV of their top, the valence bands have maxima at Γ (one valley) and at Γ (one valley, 0.20 eV lower).", "If the real crystal has a gap, even HSE06 may leave it too narrow or closed, since the structure was relaxed without one, which can move the bonds that set it.", "The undoped values hang on the overlap, and the coefficient above all on the assumption that electrons and holes have the same relaxation time. At 300, 600 and 900 K the two sets disagree even in its sign, so the bands alone don't settle it.", "The highest power factor is sought among the dopings of 10¹⁷ to 10²¹ per cm³ that give the coefficient the carriers' own sign, and leave the Fermi level within 0.5 eV of the overlap. At 600 and 900 K it is still rising at one of those limits. At 300, 600 and 900 K its coefficient is under 100 μV/K in size, so the carriers' own conduction of heat would leave a poor thermoelectric.", "The remaining notes are on the crystal's structure and ground state.", "The ground state's bands, in r²SCAN, touch or overlap only slightly, and that functional can close a real gap."]}, "run_times": {"this_property": ["VASP, r²SCAN single point, 3 runs (6 atoms): from 54 s (48 k-points, light settings) to 3.1 min (450 k-points) on 4 vCPUs (AMD EPYC), summing to 5.7 min.", "VASP, r²SCAN single point with band energies (6 atoms, 240 k-points, bands at 516 k-points): 6.9 min on 16 vCPUs (AMD EPYC).", "VASP, r²SCAN+SOC single point with band energies, 4 runs (6 atoms, 196 k-points): from 10 min (bands at 40 k-points) to 20 min (bands at 250 k-points) on 16 vCPUs (AMD EPYC), summing to 58 min.", "BoltzTraP2, band interpolation and Boltzmann transport (6 atoms, 6 bands, 466 irreducible k-points): 33 s on 4 vCPUs (AMD EPYC).", "BoltzTraP2, band interpolation and search for valleys (6 atoms, 6 bands, 466 irreducible k-points): 22 s on 4 vCPUs (AMD EPYC).", "Together these used 18 vCPU-hours."]}}